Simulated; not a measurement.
{"formula": "LaFe5Ga7", "space_group": "Imm2", "property": "Bader charges", "method": {"name": "r²SCAN, with Bader's analysis of the density", "program": "our DFT code", "known_error": "In our tests on over 100 crystals, our DFT code's and VASP's mean charges of an element differed by 0.01 e in the median, and by about 0.3 e at most, in perchlorates, where our DFT code's match a calculation with all the electrons."}, "notes": ["Sites are numbered by element in the order of the structure's list, and are given only where an element's atoms differ by 0.05 e or more.", "A Bader charge is not an oxidation state: in a salt it's usually smaller, and in an alloy it also counts how the atoms share the space.", "Our own script averages the atoms' charges, and gives any maximum of the density on a bond between two like atoms of a non-metal or metalloid to those atoms.", "Electrons between the atoms, as in an electride, count as an atom's unless the density has a maximum there.", "The remaining notes are on the crystal's structure and ground state.", "r²SCAN puts the magnetic metals Cr, Fe and Co too low in energy beside many of their compounds, so one that has been made can seem unstable, most of all where that element is among its competing phases.", "r²SCAN can give a metal moments that are too large, or that the real one lacks, and can choose the wrong order."], "values": {"mean_charges_e": {"La": 1.36, "Fe": -0.03, "Ga": -0.17}, "charges_of_unlike_sites_e": {"Ga1": -0.17, "Ga2": -0.13, "Ga3": -0.2, "Ga4": -0.24, "Ga5": -0.11}, "mean_basin_volumes_Å3": {"La": 20.2, "Fe": 13.2, "Ga": 16.0}}, "structure": {"cell": {"a": 5.061, "b": 8.815, "c": 8.881}, "sites": [["La", "2a", 0, 0, 0], ["Fe", "2b", 0, 0.5, 0.2575], ["Fe", "8e", 0.25, 0.2487, 0.7521], ["Ga", "2a", 0, 0, 0.3424], ["Ga", "2a", 0, 0, 0.6653], ["Ga", "2b", 0, 0.5, 0.7382], ["Ga", "4d", 0, 0.2807, 0.4964], ["Ga", "4d", 0, 0.3464, 0.0093]], "relaxed_in": "r²SCAN", "starting_structure": "a calculated one from the Alexandria database"}, "ground_state": {"method": "r²SCAN", "program": "our DFT code", "energy_above_hull_meV_per_atom": 53, "magnetic_order": "ferromagnetic"}, "run_times": {"this_property": ["Our DFT code, r²SCAN single point with Bader charges (13 atoms, 640 k-points, spin-polarised): 1.7 min on 16 vCPUs (AMD EPYC)."]}}